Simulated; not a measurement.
{"formula": "Mo2FeB2", "space_group": "P4/mbm", "property": "magnetic moments under pressure", "method": {"name": "r²SCAN, from cells of slightly less and more volume with the shape and atoms relaxed, at 0 K", "program": "dft", "known_error": "In our tests of r²SCAN on three strongly magnetic metals, the net moment's fall with pressure was within 12% of the measured one in two of them, but three times too small in YFe₂, and in 29 crystals whose d ln m/d ln V was 1 or more, another meta-GGA found no magnetic order in half, and typically differed by a factor of two in the rest."}, "notes": ["The remaining notes are on the crystal's structure and ground state.", "r²SCAN can give a metal moments that are too large, or that the real one lacks, and can choose the wrong order."], "caution": "The crystal's structure or ground state is in some doubt; see the notes after the results.", "structure": {"cell": {"a": 5.797, "c": 3.13}, "sites": [["Mo", "4g", 0.1775, 0.6775, 0], ["Fe", "2b", 0, 0, 0.5], ["B", "4h", 0.3889, 0.8889, 0.5]], "relaxed_in": "r²SCAN", "starting_structure": "a calculated one from the Materials Project"}, "values": {"log_moment_slope_with_log_volume": 1.29, "hydrostatic_bulk_modulus_GPa": 286}, "ground_state": {"method": "r²SCAN", "program": "dft", "energy_above_hull_meV_per_atom": 0, "magnetic_order": "antiferromagnetic"}, "notes_on_the_results": {"notes": ["With 2% less and more volume (steps of 0.02 in ln V), and the shape and atoms relaxed, in the same magnetic order, the pressure changes by +5.97 and −5.47 GPa, which is a bulk modulus of 286 GPa. Each 1% of volume changes a by 0.35% and c by 0.30%.", "The integral of the spin density's size, which is 0.62 μB per atom, changes by −2.60% when squeezed and by +2.54% when stretched, so d ln m/d ln V is 1.29.", "The remaining notes are on the crystal's structure and ground state.", "Learned potentials relaxed some other structures of this formula and put them higher, and DFT didn't calculate them, so one may still be lower."]}, "run_times": {"this_property": ["r²SCAN relaxation in a fixed cell, 5 runs (20 atoms, 400 k-points, spin-polarised): from 22 s (1 step) to 35 s (4 steps) on 16 vCPUs (AMD EPYC), summing to 2.4 min."]}}